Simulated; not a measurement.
{"formula": "LiTl2RuCl6", "space_group": "P-3m1", "property": "relaxed structure and formation energy", "method": {"name": "r²SCAN+rVV10", "program": "our DFT code"}, "notes": ["The values with spin–orbit coupling rest on a further run, with no atom moved and the spins started along c. All the others leave it out. In our tests on six compounds, our DFT code and VASP differed by 0.01 eV per atom on average in the coupling's effect on the formation energy.", "The hull is built from a list of measured and predicted phases of these elements, in the same method. Most of those were relaxed by a learned potential and then loosely by DFT, which in a few left the potential's cell as it was.", "In our tests the cohesive energies of 22 transition metals missed by 0.4 eV per atom on average, and a compound carries its elements' errors in proportion.", "Without spin–orbit coupling, which lowers free atoms of Tl, Pb, Bi and Po, the cohesive energy is too high.", "The formation energy is relative to bcc Li, hcp Tl, hcp Ru and Cl₂ molecules.", "Our list of phases has no other structure of this formula, so none was compared.", "Its gap is called direct or indirect in the zone of the magnetic cell, which is twice as large as the crystal's primitive cell and folds its bands.", "Without a U, the gap in r²SCAN+rVV10 of a compound with moments on an open d shell can be several times too narrow.", "The magnetic orders were compared without spin–orbit coupling, which is strong on Ru, and can change which is lowest.", "r²SCAN+rVV10 can choose the wrong magnetic order, or give one to a crystal that really has none."], "caution": "Some of these results are doubtful; see the notes after them.", "structure": {"cell": {"a": 6.829, "c": 5.883}, "sites": [["Li", "1a", 0, 0, 0], ["Tl", "2d", "1/3", "2/3", 0.2857], ["Ru", "1b", 0, 0, 0.5], ["Cl", "6i", 0.1634, 0.8366, 0.7327]], "relaxed_in": "r²SCAN+rVV10", "before_relaxation": {"source": "a calculated one, made by putting other elements into a structure from the Materials Project or the Crystallography Open Database and relaxing it with the learned potential PET-OMat", "space_group": "P-3m1", "cell": {"a": 7.088, "c": 6.09}, "sites": [["Li", "1a", 0, 0, 0], ["Tl", "2d", "1/3", "2/3", 0.3239], ["Ru", "1b", 0, 0, 0.5], ["Cl", "6i", 0.1573, 0.8427, 0.7274]]}}, "values": {"formation_energy_eV_per_atom": -1.27, "energy_above_hull_meV_per_atom": 8, "cohesive_energy_eV_per_atom": 3.36, "band_gap_eV": 0.47, "gap_is_direct": false, "least_direct_gap_eV": 0.59, "density_g_per_cm3": 5.1, "volume_Å3_per_atom": 23.76, "magnetic_order": "antiferromagnetic", "kind_of_order_is_decided_in_this_method": true, "net_moment_μB_per_formula_unit": 0.0, "formation_energy_with_spin_orbit_eV_per_atom": -1.233, "band_gap_with_spin_orbit_eV": 0.46, "dimensions_of_bonding": 3, "is_polar": false, "nearest_neighbours_Å": {"Ru–Cl": 2.37, "Li–Cl": 2.49, "Tl–Cl": 3.31}, "neighbours": {"Li": "6 Cl at 2.49 Å [LiCl₆ octahedron, angles 84 to 96°]", "Tl": "12 Cl (3 at 3.31, 6 at 3.42 and 3 at 3.82 Å)", "Ru": "6 Cl at 2.37 Å [RuCl₆ octahedron]", "Cl": "1 Ru at 2.37 Å, 1 Li at 2.49 Å and 4 Tl (1 at 3.31, 2 at 3.42 and 1 at 3.82 Å)"}, "shortest_distances_of_other_pairs_Å": {"Li–Ru": 2.94}, "lowest_mixture_of_other_formulas": [{"formula": "Tl3Ru2Cl9", "space_group": "P6_3/mmc", "share_of_atoms": 0.7, "formation_energy_eV_per_atom": -1.045, "structure_is_by_analogy": true}, {"formula": "LiCl", "space_group": "Fm-3m", "share_of_atoms": 0.2, "formation_energy_eV_per_atom": -2.126, "structure_is_from": "the Materials Project"}, {"formula": "TlCl", "space_group": "Pm-3m", "share_of_atoms": 0.1, "formation_energy_eV_per_atom": -1.214, "structure_is_from": "the Materials Project"}], "energy_above_that_mixture_meV_per_atom": 8}, "notes_on_the_results": {"notes": ["DFT reaches this structure both by itself and after a learned potential has taken the relaxation's first steps. No distortion of lower symmetry was looked for, except any that an order of spins or orbitals brings, so the crystal may be unstable against one.", "Through its 6 Cl, Li shares faces with 6 Tl and 2 Ru, and corners with 6 Tl. Through its 12 Cl, Tl shares faces with 3 Li, 8 Tl and 3 Ru, and corners with 3 Li, 6 Tl and 3 Ru. Through its 6 Cl, Ru shares faces with 2 Li and 6 Tl, and corners with 6 Tl.", "In its magnetic order, a distortion strains the crystal by up to 0.9% and shifts atoms by up to 0.02 Å, which is averaged out in the structure that is given.", "Spin–orbit coupling changes the gap by at most a third, and on average narrows the direct gaps by under a third of the least one, so the bands are taken not to be inverted by it."], "on_the_method": {"known_error": "On compounds with a large volume per atom in our tests, it missed measured formation enthalpies by 0.06 eV per atom and volumes by 1.7% on average. Its competing phases and elements may have used any of our builds. Put on one zero, their energies agreed within 0.13 meV per atom in nine of ten, but about one magnetic run in fifty ended in another state."}}, "run_times": {"relaxation_and_ground_state": ["Our DFT code, r²SCAN+rVV10 single point, 5 runs (10 atoms, spin-polarised): from 21 s to 47 s (both of those: 48 k-points) on 4 vCPUs, summing to 2.7 min.", "Our DFT code, r²SCAN+rVV10 single point (20 atoms, 75 k-points, spin-polarised, light settings): 10 s on 16 vCPUs (AMD EPYC).", "Our DFT code, r²SCAN+rVV10 relaxation, 3 runs (10 atoms, spin-polarised): from 30 s (486 k-points, 2 steps) to 76 s (180 k-points, 9 steps) on 16 vCPUs (AMD EPYC), summing to 2.3 min.", "Our DFT code, r²SCAN+rVV10 single point (10 atoms, 150 k-points, light settings): 10 s on 4 vCPUs (Intel Xeon).", "Our DFT code, r²SCAN+rVV10 single point, 5 runs (spin-polarised, light settings): from 6 s (10 atoms, 5×5×5 k-mesh) to 11 s (20 atoms, 72 k-points) on 16 vCPUs (AMD EPYC), summing to 43 s.", "Our DFT code, r²SCAN+rVV10 relaxation, 7 runs (spin-polarised): from 14 s (10 atoms, 90 k-points, 7 steps) to 34 s (20 atoms, 144 k-points, 3 steps) on 16 vCPUs (AMD EPYC), summing to 2.4 min.", "Our DFT code, r²SCAN+rVV10 single point with band energies, 3 runs (20 atoms, spin-polarised): from 11 s (36 k-points, bands at 11 k-points) to 34 s (144 k-points, bands at 80 k-points) on 16 vCPUs (AMD EPYC), summing to 73 s.", "Our DFT code, r²SCAN+rVV10+SOC single point with band energies, 2 runs (20 atoms, 36 k-points): 39 s (bands at 11 k-points) and 78 s (with a search for the band edges over many further k-points) on 16 vCPUs.", "Together these used 2.5 vCPU-hours."]}}